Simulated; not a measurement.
{"formula": "ZrNbFe4", "space_group": "F-43m", "property": "magnetic moments under pressure", "method": {"name": "r²SCAN, from cells of slightly less and more volume with the shape and atoms relaxed, at 0 K", "program": "dft", "known_error": "In our tests of r²SCAN on three strongly magnetic metals, the net moment's fall with pressure was within 12% of the measured one in two of them, but three times too small in YFe₂, and in 29 crystals whose d ln m/d ln V was 1 or more, another meta-GGA found no magnetic order in half, and typically differed by a factor of two in the rest."}, "notes": ["The remaining notes are on the crystal's structure and ground state.", "r²SCAN puts the magnetic metals Cr, Fe and Co too low in energy beside many of their compounds, so one that has been made can seem unstable, most of all where that element is among its competing phases.", "r²SCAN can give a metal moments that are too large, or that the real one lacks, and can choose the wrong order."], "caution": "The crystal's structure or ground state is in some doubt; see the notes after the results.", "structure": {"cell": {"a": 6.999}, "sites": [["Zr", "4a", 0, 0, 0], ["Nb", "4c", 0.25, 0.25, 0.25], ["Fe", "16e", 0.6248, 0.6248, 0.6248]], "relaxed_in": "r²SCAN", "starting_structure": "a calculated one from the Materials Project"}, "values": {"log_moment_slope_with_log_volume": 1.31, "hydrostatic_bulk_modulus_GPa": 151}, "ground_state": {"method": "r²SCAN", "program": "dft", "energy_above_hull_meV_per_atom": 28, "magnetic_order": "ferrimagnetic"}, "notes_on_the_results": {"notes": ["With 2% less and more volume (steps of 0.02 in ln V), and the shape and atoms relaxed, in the same magnetic order, the pressure changes by +3.16 and −2.89 GPa, which is a bulk modulus of 151 GPa.", "The integral of the spin density's size, which is 2.08 μB per atom, changes by −2.65% when squeezed and by +2.59% when stretched, so d ln m/d ln V is 1.31. The net moment changes by −0.136 and +0.131 μB per formula unit.", "The remaining notes are on the crystal's structure and ground state.", "Another structure of this formula, one from the Materials Project in space group P-3m1, lies 16 meV per atom below the crystal."]}, "run_times": {"this_property": ["r²SCAN relaxation in a fixed cell, 3 runs (6 atoms, 1,024 k-points, spin-polarised): from 9 s (1 step) to 10 s (3 steps) on 16 vCPUs (AMD EPYC), summing to 29 s."]}}